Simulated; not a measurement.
{"formula": "Sn2OBr2", "space_group": "C2/m", "property": "refractive index and optical absorption", "method": {"name": "r²SCAN+rVV10 by independent particles, moved to HSE06's gap, without excitons, local fields, phonons or spin–orbit coupling", "program": "dft", "known_error": "In our tests on 54 crystals with direct gaps over 1.2 eV, it missed the refractive index measured below the gap by 3% on average, while Abbe numbers were about a quarter too high, and absorption near the edge was often only half the measured."}, "notes": ["The onsets share the error of HSE06's gap. In our tests on 31 oxides and halides of Zn, Cd, Ga, In, Ge, Sn or Sb, HSE06's gap was nearly always narrower than the measured one, by 0.55 eV on average.", "Coordinates of k are in the reciprocal axes of the conventional cell.", "The remaining notes are on the crystal's structure and ground state.", "The gap in r²SCAN+rVV10 is typically 20 to 30% too narrow, by our tests."], "values": {"refractive_index_at_long_wavelengths": 2.46, "electronic_permittivity": 6.04, "refractive_index_at_589_nm": 2.78, "refractive_index_at_589_nm_by_polarisation": {"at 62° from c": 2.27, "at 28° from a": 2.51, "along b": 3.41}, "birefringence_at_long_wavelengths": 0.669, "birefringence_at_589_nm": 1.145, "abbe_number": null, "onset_of_direct_absorption_at_1_per_μm_eV": 2.3, "onset_above_band_gap_eV": 0.21, "onset_of_direct_absorption_at_10_per_μm_eV": 2.66, "direct_absorption_at_589_nm_per_μm": 0, "efficiency_of_an_ideal_solar_cell_0.5_μm_thick_by_direct_absorption_percent": 13.8}, "structure": {"cell": {"a": 12.155, "b": 6.031, "c": 9.012, "beta": 124.36}, "sites": [["Sn", "4i", 0.062, 0, 0.3743], ["Sn", "4i", 0.313, 0, 0.8743], ["O", "4i", 0.1228, 0, 0.6469], ["Br", "4i", 0.1956, 0, 0.0849], ["Br", "4i", 0.4024, 0, 0.6156]], "relaxed_in": "r²SCAN+rVV10", "starting_structure": "a calculated one from the Alexandria database"}, "ground_state": {"method": "r²SCAN+rVV10", "program": "dft", "energy_above_hull_meV_per_atom": 33, "magnetic_order": "none"}, "notes_on_the_results": {"notes": ["Every transition is moved up by 0.42 eV, which makes the least direct gap 2.27 eV, as in HSE06. The band gap in HSE06 is 2.09 eV, and without phonons nothing is absorbed between the two.", "The transition across r²SCAN+rVV10's least direct gap, at the zone-boundary point k = (0.5, 0.5, −0.5), is forbidden or nearly so: its Kane energy 2|p|²/m is under 0.01 eV. The first transition at that point whose mean Kane energy is 1 eV or more lies 0.24 eV higher.", "Some polarisation reaches 1 per μm at 2.27 eV, and at 2.99 eV all of them do, a spread of 0.71 eV. The first polarisation lies along b and the last at 48° from c, 90° apart.", "Up to 9 eV, the mean ε₂, smoothed by 0.1 eV, has peaks of 5.7 at 3.3 eV and 8.3 at 4.9 eV.", "The mean index rises by 0.5439 from 656 to 486 nm, for an Abbe number of 3.3, which doesn't count, since the crystal absorbs at or near those wavelengths.", "Sunlight (AM1.5G) offers 12.7 mA/cm² above the band gap of 2.09 eV, of which a film 500 nm thick on a mirror, with no reflection at its front, absorbs 8.4 by direct transitions. With only the radiative loss of a perfect absorber with that gap, a film's efficiency would be 13.8%."]}, "run_times": {"this_property": ["HSE06 single point with band energies (10 atoms, 45 k-points, bands at 3 k-points): 17 s on 16 vCPUs (Intel Xeon).", "r²SCAN+rVV10 single point with independent-particle optics (10 atoms, 60 k-points, 98 bands, k·p interpolation between the k-points): 79 s on 4 vCPUs (Intel Xeon).", "r²SCAN+rVV10 single point with independent-particle optics (10 atoms, 60 k-points, 1 k-point for the optics, 19 empty bands): 43 s on 4 vCPUs (Intel Xeon).", "Together these used 13 vCPU-minutes."]}}